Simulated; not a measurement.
{"formula": "V2MoMn", "space_group": "P4/mmm", "property": "relaxed structure and formation energy", "method": {"name": "r²SCAN", "program": "dft", "known_error": "On magnetic metals in our tests, it missed measured formation enthalpies by 0.08 eV per atom and volumes by 2% on average. Its competing phases and elements may have used any of our builds. Put on one zero, their energies agreed within 0.13 meV per atom in nine of ten, but about one magnetic run in fifty ended in another state."}, "notes": ["A learned potential took the relaxation's first steps, and DFT finished it. No distortion of lower symmetry was looked for, except any that an order of spins or orbitals brings, so the crystal may be unstable against one.", "The hull is built from a list of measured and predicted phases of these elements, in the same method. Most of those were relaxed by a learned potential and then loosely by DFT, which in a few left the potential's cell as it was.", "In our tests the cohesive energies of 22 transition metals missed by 0.4 eV per atom on average, and a compound carries its elements' errors in proportion.", "The states at the Fermi level are averaged over about 0.1 eV.", "The formation energy is relative to bcc V, bcc Mo and antiferromagnetic δ-Mn (lower in r²SCAN than its usual form).", "r²SCAN can give a metal moments that are too large, or that the real one lacks, and can choose the wrong order."], "values": {"formation_energy_eV_per_atom": -0.129, "energy_above_hull_meV_per_atom": 48, "cohesive_energy_eV_per_atom": 4.68, "band_gap_eV": 0.0, "states_at_fermi_level_per_eV_per_atom": 0.46, "unenhanced_sommerfeld_coefficient_mJ_per_K2_per_mol_of_atoms": 1.07, "density_g_per_cm3": 7.55, "volume_Å3_per_atom": 13.9, "magnetic_order": "antiferromagnetic", "kind_of_order_is_decided_in_this_method": true, "net_moment_μB_per_formula_unit": 0.0, "dimensions_of_bonding": 3, "is_polar": false, "nearest_neighbours_Å": {"V–Mn": 2.62, "V–Mo": 2.63}, "neighbours": {"V": "4 Mn at 2.62 Å, 4 Mo at 2.63 Å and 6 V (1 at 3.01, 4 at 3.03 and 1 at 3.04 Å)", "Mo": "8 V at 2.63 Å, 2 Mn at 3.03 Å and 4 Mo at 3.03 Å", "Mn": "8 V at 2.62 Å, 2 Mo at 3.03 Å and 4 Mn at 3.03 Å"}, "lowest_mixture_of_other_formulas": [{"formula": "VMn", "space_group": "Pm-3m", "share_of_atoms": 0.5, "formation_energy_eV_per_atom": -0.224, "structure_is_from": "the Materials Project"}, {"formula": "VMo", "space_group": "Pm-3m", "share_of_atoms": 0.5, "formation_energy_eV_per_atom": -0.13, "structure_is_from": "OQMD"}], "energy_above_that_mixture_meV_per_atom": 48}, "structure": {"cell": {"a": 3.031, "c": 6.056}, "sites": [["V", "2g", 0, 0, 0.2511], ["Mo", "1c", 0.5, 0.5, 0], ["Mn", "1d", 0.5, 0.5, 0.5]], "relaxed_in": "r²SCAN", "before_relaxation": {"source": "a calculated one from the Alexandria database", "space_group": "P4/mmm", "cell": {"a": 2.981, "c": 5.981}, "sites": [["V", "2g", 0, 0, 0.2617], ["Mo", "1c", 0.5, 0.5, 0], ["Mn", "1d", 0.5, 0.5, 0.5]]}}, "notes_on_the_results": {"notes": ["Another structure of this formula, one built by analogy with a form of V₂CrMn, in space group Fm-3m, lies 21 meV per atom below the crystal. That structure has a formation energy of −0.150 eV per atom and 13.7 Å³ per atom, and is listed with 4 atoms in its primitive cell. On its own mesh of k-points, that structure's gap is zero in r²SCAN."]}, "run_times": {"relaxation_and_ground_state": ["The learned potential PET-OMat, first guess at the structure, which DFT may not use (4 atoms): 6 s on 4 vCPUs (AMD EPYC).", "r²SCAN single point, 3 runs (spin-polarised): from 13 s (4 atoms, 192 k-points) to 93 s (8 atoms, 400 k-points, light settings) on 4 vCPUs (Intel Xeon), summing to 3.0 min.", "r²SCAN relaxation, 2 runs (4 atoms): 8 s (648 k-points, 5 steps) and 28 s (810 k-points, spin-polarised, 8 steps) on 4 vCPUs (Intel Xeon).", "r²SCAN relaxation, 2 runs (spin-polarised): 16 s (8 atoms, 324 k-points, 6 steps) and 29 s (4 atoms, 3,872 k-points, 5 steps) on 16 vCPUs (Intel Xeon).", "r²SCAN single point, 13 runs (light settings): from 5 s (4 atoms, 810 k-points) to 51 s (8 atoms, 400 k-points, spin-polarised) on 4 vCPUs (Intel Xeon), summing to 3.7 min.", "r²SCAN single point, 3 runs (8 atoms, spin-polarised): from 6 s (400 k-points, light settings) to 28 s (1,936 k-points) on 16 vCPUs (Intel Xeon), summing to 47 s.", "r²SCAN relaxation, 2 runs (8 atoms, 360 k-points, spin-polarised, 7 steps): 33 to 45 s each on 16 vCPUs.", "r²SCAN single point with band energies (8 atoms, 1,936 k-points, bands at 196 k-points, spin-polarised): 37 s on 16 vCPUs (Intel Xeon).", "Together these used 85 vCPU-minutes."]}}